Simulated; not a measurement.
{"formula": "Cs4CaCd3Cl12", "space_group": "Im-3m", "property": "Bader charges", "method": {"name": "r²SCAN+rVV10, with Bader's analysis of the density", "program": "our DFT code", "known_error": "In our tests on over 100 crystals, our DFT code's and VASP's mean charges of an element differed by 0.01 e in the median, and by about 0.3 e at most, in perchlorates, where our DFT code's match a calculation with all the electrons."}, "notes": ["A Bader charge is not an oxidation state: in a salt it's usually smaller, and in an alloy it also counts how the atoms share the space.", "Our own script averages the atoms' charges, and gives any maximum of the density on a bond between two like atoms of a non-metal or metalloid to those atoms.", "The remaining notes are on the crystal's structure and ground state.", "The gap of a halide in r²SCAN+rVV10 is typically 25 to 35% too narrow, by our tests."], "structure": {"cell": {"a": 10.507}, "sites": [["Cs", "8c", 0.25, 0.25, 0.25], ["Ca", "2a", 0, 0, 0], ["Cd", "6b", 0, 0.5, 0.5], ["Cl", "12d", 0.25, 0, 0.5], ["Cl", "12e", 0.2542, 0, 0]], "relaxed_in": "r²SCAN+rVV10", "starting_structure": "a calculated one from the Alexandria database"}, "values": {"mean_charges_e": {"Cs": 0.88, "Ca": 1.58, "Cd": 1.24, "Cl": -0.74}, "mean_basin_volumes_Å3": {"Cs": 37.3, "Ca": 12.5, "Cd": 15.4, "Cl": 31.0}}, "ground_state": {"method": "r²SCAN+rVV10", "program": "our DFT code", "energy_above_hull_meV_per_atom": 0, "magnetic_order": "none"}, "run_times": {"this_property": ["Our DFT code, r²SCAN+rVV10 single point with Bader charges (20 atoms, 4×4×4 k-mesh): 45 s on 4 vCPUs (Intel Xeon)."]}}